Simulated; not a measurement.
{"formula": "Nb2Ru3Si2", "space_group": "R3m", "property": "Bader charges", "method": {"name": "r²SCAN, with Bader's analysis of the density", "program": "our DFT code", "known_error": "In our tests on over 100 crystals, our DFT code's and VASP's mean charges of an element differed by 0.01 e in the median, and by about 0.3 e at most, in perchlorates, where our DFT code's match a calculation with all the electrons."}, "notes": ["Sites are numbered by element in the order of the structure's list, and are given only where an element's atoms differ by 0.05 e or more.", "A Bader charge is not an oxidation state: in a salt it's usually smaller, and in an alloy it also counts how the atoms share the space.", "Our own script averages the atoms' charges, and gives any maximum of the density on a bond between two like atoms of a non-metal or metalloid to those atoms.", "The remaining notes are on the crystal's structure and ground state.", "In an intermetallic compound, boride, carbide or silicide of a transition metal, the gap in r²SCAN can be too wide as well as too narrow."], "structure": {"cell": {"a": 4.24, "c": 20.675}, "sites": [["Nb", "3a", 0, 0, 0], ["Nb", "3a", 0, 0, 0.4889], ["Ru", "3a", 0, 0, 0.1217], ["Ru", "3a", 0, 0, 0.6185], ["Ru", "3a", 0, 0, 0.871], ["Si", "3a", 0, 0, 0.2504], ["Si", "3a", 0, 0, 0.7412]], "relaxed_in": "r²SCAN", "starting_structure": "a calculated one from the Open Quantum Materials Database"}, "values": {"mean_charges_e": {"Nb": 1.37, "Ru": -0.93, "Si": 0.03}, "charges_of_unlike_sites_e": {"Ru1": -1.08, "Ru2": -1.06, "Ru3": -0.66, "Si1": 0.16, "Si2": -0.1}, "mean_basin_volumes_Å3": {"Nb": 13.0, "Ru": 17.3, "Si": 14.7}}, "ground_state": {"method": "r²SCAN", "program": "our DFT code", "energy_above_hull_meV_per_atom": 45, "magnetic_order": "none"}, "run_times": {"this_property": ["Our DFT code, r²SCAN single point with Bader charges (7 atoms, 392 k-points): 23 s on 4 vCPUs (AMD EPYC)."]}}